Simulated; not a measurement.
{"series": "Core levels after a step on Si(100)-(2×1), with one H on each dimer atom: a precursor of Al binds at Si–H and loses Me as CH₄", "what_changes": "the rest of the precursor", "about": "These values are gathered from the members' own records, and the series may have further members that aren't given here. A pair of members is compared in the methods that have both. The methods disagree on it if two put it in opposite orders, each by more than any stated margin, and it's otherwise too close to tell if one is within that margin. Signs are counted likewise. A percentage is null where the mean size is within the margin. Agreement between methods doesn't show that they're right.", "quantities": [{"quantity": "Al 2p3/2 binding energy from the clean face's vacuum level, in eV", "methods_and_checks": ["Plane-wave PAW DFT in VASP 6.6.1, as the difference of total energies with and without a core hole, corrected on a surface for the hole's periodic images. Each functional takes the same structure, which r²SCAN+rVV10 in our DFT code relaxed, mostly from a learned potential's proposal. Each element's binding energies are tied to one measured line, so the functionals' agreement on their size shows little, and it's their changes between members that test them. The runs have a frozen core, and on our test molecules r²SCAN's 2p shifts of Al, Si, P and S were on average 6 to 7% larger than all-electron PySCF's, by up to 0.6 eV, and some metals' were off by as large a share or more. A small shift whose initial- and final-state parts nearly cancel can be off by a larger one. A member with unlike atoms of an element gives the sort that its note names. Unless the quantity names an element, that atom can be of another element from one member to the next, as the one that binds comes first. Outside metals each face has its own zero, its vacuum level, so a change of binding energy between faces includes that of their potentials, and spectra wouldn't show it as it stands. Members can differ in their site and coverage, and their own records have the known errors."], "members": [{"member": "AlMe₂(OiPr) monomer", "note": "2p3/2 of Al in C4H10AlO, bonded to O and C, and to Si of the surface; its sort is unchecked against measurements", "r²SCAN": 78.16, "HSE06": 78.17, "PBEsol": 78.09}, {"member": "AlMe₃ monomer", "note": "2p3/2 of Al in C2H6Al, bonded to 2 C, and to Si of the surface; its sort is unchecked against measurements", "r²SCAN": 78.05, "HSE06": 78.06, "PBEsol": 78.0}], "agreement": {"margin": 0.1, "all methods": {"on_each_member's_sign": {"agree": 2, "disagree": 0}, "on_each_pair's_order": {"agree": 0, "disagree": 0, "too_close_to_tell": 1}}, "HSE06 against r²SCAN": {"on_each_member's_sign": {"agree": 2, "disagree": 0}, "on_each_pair's_order": {"agree": 1, "disagree": 0}, "mean_difference": 0.01, "mean_absolute_difference_as_percent_of_the_mean_size": 0.0, "mean_absolute_difference_in_changes_between_members_as_percent_of_their_mean_size": 0.0}, "PBEsol against r²SCAN": {"on_each_member's_sign": {"agree": 2, "disagree": 0}, "on_each_pair's_order": {"agree": 0, "disagree": 0, "too_close_to_tell": 1}, "mean_difference": -0.06, "mean_absolute_difference_as_percent_of_the_mean_size": 0.1, "mean_absolute_difference_in_changes_between_members_as_percent_of_their_mean_size": 18.2}}}, {"quantity": "C 1s binding energy from the clean face's vacuum level, in eV", "methods_and_checks": ["Plane-wave PAW DFT in VASP 6.6.1, as the difference of total energies with and without a core hole, corrected on a surface for the hole's periodic images. Each functional takes the same structure, which r²SCAN+rVV10 in our DFT code relaxed, mostly from a learned potential's proposal. Each element's binding energies are tied to one measured line, so the functionals' agreement on their size shows little, and it's their changes between members that test them. The runs have a frozen core, and on our test molecules r²SCAN's 2p shifts of Al, Si, P and S were on average 6 to 7% larger than all-electron PySCF's, by up to 0.6 eV, and some metals' were off by as large a share or more. A small shift whose initial- and final-state parts nearly cancel can be off by a larger one. A member with unlike atoms of an element gives the sort that its note names. Unless the quantity names an element, that atom can be of another element from one member to the next, as the one that binds comes first. Outside metals each face has its own zero, its vacuum level, so a change of binding energy between faces includes that of their potentials, and spectra wouldn't show it as it stands. Members can differ in their site and coverage, and their own records have the known errors."], "members": [{"member": "AlMe₂(OiPr) monomer", "note": "1s of C in C4H10AlO, bonded to 3 H and Al; its sort is unchecked against measurements", "r²SCAN": 288.37, "HSE06": 288.4, "PBEsol": 288.44}, {"member": "AlMe₃ monomer", "note": "1s of C in C2H6Al, bonded to 3 H and Al; its sort is unchecked against measurements", "r²SCAN": 288.52, "HSE06": 288.55, "PBEsol": 288.58}], "agreement": {"margin": 0.1, "all methods": {"on_each_member's_sign": {"agree": 2, "disagree": 0}, "on_each_pair's_order": {"agree": 1, "disagree": 0}}, "HSE06 against r²SCAN": {"on_each_member's_sign": {"agree": 2, "disagree": 0}, "on_each_pair's_order": {"agree": 1, "disagree": 0}, "mean_difference": 0.03, "mean_absolute_difference_as_percent_of_the_mean_size": 0.0, "mean_absolute_difference_in_changes_between_members_as_percent_of_their_mean_size": 0.0}, "PBEsol against r²SCAN": {"on_each_member's_sign": {"agree": 2, "disagree": 0}, "on_each_pair's_order": {"agree": 1, "disagree": 0}, "mean_difference": 0.065, "mean_absolute_difference_as_percent_of_the_mean_size": 0.0, "mean_absolute_difference_in_changes_between_members_as_percent_of_their_mean_size": 6.7}}}, {"quantity": "shift from the substrate's own line, of a surface atom that the species has changed, in eV", "methods_and_checks": ["Plane-wave PAW DFT in VASP 6.6.1, as the difference of total energies with and without a core hole, corrected on a surface for the hole's periodic images. Each functional takes the same structure, which r²SCAN+rVV10 in our DFT code relaxed, mostly from a learned potential's proposal. Each element's binding energies are tied to one measured line, so the functionals' agreement on their size shows little, and it's their changes between members that test them. The runs have a frozen core, and on our test molecules r²SCAN's 2p shifts of Al, Si, P and S were on average 6 to 7% larger than all-electron PySCF's, by up to 0.6 eV, and some metals' were off by as large a share or more. A small shift whose initial- and final-state parts nearly cancel can be off by a larger one. A member with unlike atoms of an element gives the sort that its note names. Unless the quantity names an element, that atom can be of another element from one member to the next, as the one that binds comes first. Outside metals each face has its own zero, its vacuum level, so a change of binding energy between faces includes that of their potentials, and spectra wouldn't show it as it stands. Members can differ in their site and coverage, and their own records have the known errors."], "members": [{"member": "AlMe₂(OiPr) monomer", "note": "2p3/2 of surface Si bonded to 3 Si, and to Al of the species; its sort is unchecked against measurements", "r²SCAN": -0.16, "HSE06": -0.14, "PBEsol": -0.14}, {"member": "AlMe₃ monomer", "note": "2p3/2 of surface Si bonded to 3 Si, and to Al of the species; its sort is unchecked against measurements", "r²SCAN": -0.21, "HSE06": -0.19, "PBEsol": -0.18}], "agreement": {"margin": 0.1, "all methods": {"on_each_member's_sign": {"agree": 2, "disagree": 0}, "on_each_pair's_order": {"agree": 0, "disagree": 0, "too_close_to_tell": 1}}, "HSE06 against r²SCAN": {"on_each_member's_sign": {"agree": 2, "disagree": 0}, "on_each_pair's_order": {"agree": 0, "disagree": 0, "too_close_to_tell": 1}, "mean_difference": 0.02, "mean_absolute_difference_as_percent_of_the_mean_size": 10.8, "mean_absolute_difference_in_changes_between_members_as_percent_of_their_mean_size": null}, "PBEsol against r²SCAN": {"on_each_member's_sign": {"agree": 2, "disagree": 0}, "on_each_pair's_order": {"agree": 0, "disagree": 0, "too_close_to_tell": 1}, "mean_difference": 0.025, "mean_absolute_difference_as_percent_of_the_mean_size": 13.5, "mean_absolute_difference_in_changes_between_members_as_percent_of_their_mean_size": null}}}]}